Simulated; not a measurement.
{"formula": "C12H11N3O5", "space_group": "P2_1", "property": "band gap", "method": {"name": "HSE06, without phonons or spin–orbit coupling, but for the values that name the coupling", "program": "dft", "known_error": ""}, "notes": ["HSE06's band edges were sought on its k-mesh, at points where the ground state's bands lie at or near their edges, and where its own levels pointed to a narrower gap. So a place that symmetry doesn't fix is usually taken from those bands, and is only rough.", "Coordinates of k are in the reciprocal axes of the conventional cell."], "structure": {"cell": {"a": 10.89, "b": 4.506, "c": 11.806, "beta": 97.84}, "sites": [["C", "2a", 0.0607, 0, 0.2697], ["C", "2a", 0.1283, 0.3228, 0.4384], ["C", "2a", 0.14, 0.9056, 0.9116], ["C", "2a", 0.1472, 0.2199, 0.3316], ["C", "2a", 0.2095, 0.5233, 0.499], ["C", "2a", 0.2143, 0.6911, 0.9667], ["C", "2a", 0.25, 0.3201, 0.2802], ["C", "2a", 0.2589, 0.9184, 0.7609], ["C", "2a", 0.3101, 0.6258, 0.451], ["C", "2a", 0.3156, 0.5801, 0.9162], ["C", "2a", 0.3295, 0.5303, 0.3422], ["C", "2a", 0.3362, 0.7014, 0.8099], ["H", "2a", 0.0485, 0.2429, 0.4751], ["H", "2a", 0.0605, 0.997, 0.9453], ["H", "2a", 0.1048, 0.1823, 0.7672], ["H", "2a", 0.1952, 0.6058, 0.0481], ["H", "2a", 0.1917, 0.5972, 0.5822], ["H", "2a", 0.1933, 0.0537, 0.1624], ["H", "2a", 0.2715, 1.0251, 0.681], ["H", "2a", 0.3746, 0.7849, 0.4945], ["H", "2a", 0.373, 0.2885, 0.044], ["H", "2a", 0.4118, 0.6217, 0.7673], ["H", "2a", 0.4535, 0.2704, 0.9253], ["O", "2a", 0.0328, 0.421, 0.6874], ["O", "2a", 0.0874, 0.9031, 0.1738], ["O", "2a", 0.2695, 0.2095, 0.1808], ["O", "2a", 0.4329, 0.6432, 0.1906], ["O", "2a", 0.4841, 0.2769, 0.6397], ["N", "2a", 0.1625, 0.016, 0.8106], ["N", "2a", 0.3898, 0.3691, 0.9676], ["N", "2a", 0.4323, 0.656, 0.2951]], "relaxed_in": "r²SCAN+rVV10", "starting_structure": "a measured one from the Crystallography Open Database"}, "values": {"band_gap_eV": 3.09, "gap_type": "indirect", "valence_top_at": "near k = (0.07, 0.48, −0.02)", "conduction_bottom_at": "zone-boundary point k = (0, 0, 0.5)", "least_direct_gap_eV": 3.22, "least_direct_gap_at": "near k = (0, 0.45, 0)", "band_gap_with_spin_orbit_eV": 3.09}, "ground_state": {"method": "r²SCAN+rVV10", "program": "dft", "energy_above_hull_meV_per_atom": 290, "band_gap_eV": 2.29, "magnetic_order": "none"}, "notes_on_the_results": {"notes": ["Spin–orbit coupling doesn't change the gap in r²SCAN on this structure, and so is taken not to change HSE06's."]}, "run_times": {"this_property": ["HSE06 single point with band energies (62 atoms, 20 k-points, bands at 8 k-points): 32 s on 32 vCPUs (AMD EPYC).", "r²SCAN single point, 2 runs (62 atoms): 12 s (20 k-points) and 18 s (72 k-points) on 16 vCPUs.", "r²SCAN single point with band energies, 3 runs (62 atoms, 20 k-points): from 15 s (bands at 35 k-points) to 43 s (bands at 61 k-points) on 16 vCPUs, summing to 73 s.", "r²SCAN+SOC single point with band energies (62 atoms, 20 k-points, with a search for the band edges over many further k-points): 94 s on 16 vCPUs (AMD EPYC).", "Together these used 70 vCPU-minutes.", "Of these, the runs added for a study of the band edges with spin–orbit coupling (methods run: r²SCAN, r²SCAN+SOC) used 53 vCPU-minutes.", "A calculation may also rest on runs that weren't added for it."]}}